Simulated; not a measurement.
{"formula": "Fe2Rh", "space_group": "P-3m1", "property": "orbital make-up of the electronic states", "method": {"name": "r²SCAN, with Löwdin's projections of the states", "program": "our DFT code", "known_error": "In our tests on 61 crystals, our DFT code and VASP agreed within 0.05 eV on a centre and 1 point on a share nine times in ten, but another choice of orbitals often changes a share by 10 to 60% of itself, and typically moves a centre by 0.1 eV, or by 0.3 for an early metal's d and 0.7 for a metal's p."}, "notes": ["Our DFT code projects the states on free atoms' orbitals, made orthogonal by Löwdin's method, and our own script averages over energy, so counts and shares are approximate.", "A shell's centre is the mean energy of the middle 80% of its filled states, over all its element's atoms, and its marks are the means around their 10% and 90% points. Its count includes its share of the bonds, so a formally empty shell has one too.", "Energies are from the Fermi level, and states are counted down to −12 eV. A shell may have gaps between its marks, so its centre is a mean and needn't be a level. Weight in a distant band can pull a mark far out, and the centre too.", "Densities of states are of both spins, and are converged to about 5%, except beside narrow peaks and in dips. Those at the Fermi level are averaged over about 0.1 eV, so beside a steep edge they take in its tail.", "The rest of the states lies in shells that aren't named, such as most elements' outer s, or in no orbital, as between the atoms. Most metals' empty p shells aren't projected on, so their neighbours' counts and shares take in part of that weight.", "The remaining notes are on the crystal's structure and ground state.", "r²SCAN puts the magnetic metals Cr, Fe and Co too low in energy beside many of their compounds, so one that has been made can seem unstable, most of all where that element is among its competing phases.", "r²SCAN can give a metal moments that are too large, or that the real one lacks, and can choose the wrong order."], "caution": "The crystal's structure or ground state is in some doubt; see the notes after the results.", "values": {"filled_shells": {"Fe 3d": {"electrons_per_atom": 6.6, "centre_eV": -3.16, "lower_mark_eV": -5.3, "upper_mark_eV": -1.0}, "Rh 4d": {"electrons_per_atom": 8.4, "centre_eV": -3.24, "lower_mark_eV": -5.4, "upper_mark_eV": -1.4}}, "states_at_the_fermi_level_per_eV_per_atom": 0.22, "mean_states_per_eV_per_atom_in_ranges_from_the_fermi_level": {"−1.5 to 0 eV": 0.92, "−0.3 to 0 eV": 0.27, "0 to 0.3 eV": 0.31, "0 to 1.5 eV": 0.92}, "shares_at_the_fermi_level_percent": {"Fe 3d": 57, "Rh 4d": 18, "the rest": 24}, "states_at_the_fermi_level_per_eV_per_atom_of_its_element": {"Fe 3d": 0.19, "Rh 4d": 0.12}}, "structure": {"cell": {"a": 4.173, "c": 5.125}, "sites": [["Fe", "1a", 0, 0, 0], ["Fe", "1b", 0, 0, 0.5], ["Fe", "2d", "1/3", "2/3", 0.1588], ["Rh", "2d", "1/3", "2/3", 0.6668]], "relaxed_in": "r²SCAN", "starting_structure": "a calculated one from the Alexandria database"}, "ground_state": {"method": "r²SCAN", "program": "our DFT code", "energy_above_hull_meV_per_atom": 2, "magnetic_order": "ferromagnetic"}, "notes_on_the_results": {"notes": ["Within 1.5 eV of the Fermi level the density of states, per eV and atom and averaged over about 0.1 eV, is highest (1.64) at −1.40 eV. Within 1.5 eV of the Fermi level it is lowest (0.22) at the Fermi level.", "The remaining notes are on the crystal's structure and ground state.", "The ground state leaves out spin–orbit coupling, which is strong on Rh, and can change or remove the moments, and with them the order and any gap."]}, "run_times": {"this_property": ["Our DFT code, r²SCAN single point with density of states (6 atoms, 700 k-points, 4,212-point k-mesh for the density of states, spin-polarised): 37 s on 16 vCPUs (Intel Xeon)."]}}